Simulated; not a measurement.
{"formula": "RhPtAu2", "space_group": "P4mm", "property": "plasma frequency and Fermi velocity", "method": {"name": "r²SCAN", "program": "The DFT code and BoltzTraP2 26.3.1", "known_error": "In our tests on 28 metals, its plasma frequencies missed the measured ones by 13% in the median and were mostly too high, most of all in the magnets Fe and FeSn, at 1.7 and 2.6 times the measured."}, "notes": ["BoltzTraP2 interpolated the bands from 1053 irreducible k-points. The sums over the Fermi surface are at 300 K, without spin–orbit coupling. The plasma frequency is Drude's, unscreened. All electrons are taken to have one mean free path λ, which isn't calculated. Correlations that make electrons heavier are left out.", "These are the figures of the magnetic order that is given, and can change much with that order.", "The remaining notes are on the crystal's structure and ground state.", "The magnetic orders were compared without spin–orbit coupling, which is strong on Rh, and can change which is lowest.", "r²SCAN can give a metal moments that are too large, or that the real one lacks, and can choose the wrong order."], "structure": {"cell": {"a": 2.815, "c": 8.118}, "sites": [["Rh", "1a", 0, 0, 0], ["Pt", "1b", 0.5, 0.5, 0.2242], ["Au", "1a", 0, 0, 0.4824], ["Au", "1b", 0.5, 0.5, 0.7508]], "relaxed_in": "r²SCAN", "starting_structure": "a calculated one from the Alexandria database"}, "values": {"plasma_frequency_eV": 4.69, "rms_fermi_velocity_1e5_m_per_s": 4.65, "resistivity_times_mean_free_path_1e-16_ohm_m2": 12.0, "lowest_plasma_frequency_eV": 4.18, "highest_plasma_frequency_eV": 4.92, "resistivity_times_mean_free_path_along_best_axis_1e-16_ohm_m2": 10.1, "resistivity_times_mean_free_path_along_worst_axis_1e-16_ohm_m2": 19.5}, "ground_state": {"method": "r²SCAN", "program": "dft", "energy_above_hull_meV_per_atom": 64, "magnetic_order": "antiferromagnetic"}, "notes_on_the_results": {"notes": ["The plasma frequency is 4.92 eV in the ab plane and 4.18 along c, with a root mean square of 4.69. On their own k-mesh, these sums have 0.63 states per eV and atom at the Fermi level.", "The resistivity times λ is 10.1 × 10⁻¹⁶ Ω m² in the ab plane and 19.5 along c, with a harmonic mean of 12.0."]}, "run_times": {"this_property": ["r²SCAN single point with band energies, 9 runs (8 atoms, 1,600 k-points, spin-polarised): from 22 s (bands at 70 k-points) to 58 s (bands at 351 k-points) on 16 vCPUs, summing to 7.0 min.", "BoltzTraP2, band interpolation and Boltzmann transport, 4 runs (8 atoms): from 11 s (28 bands, 180 irreducible k-points) to 25 s (28 bands, 1,053 irreducible k-points) on 4 vCPUs (Intel Xeon), summing to 69 s.", "Together these used 1.9 vCPU-hours."]}}